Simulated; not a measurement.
{"formula": "LaRh0.733Pt0.267", "space_group": "Cmcm", "property": "random alloy", "of": {"alloy": "LaRh1-xPtx", "x": 0.267}, "method": {"name": "r²SCAN on a special quasirandom cell of 60 atoms, at 0 K and without the entropy of mixing", "program": "The DFT code, and icet 4.0 for the arrangement", "known_error": "We have no test on such alloys, and in our tests on eight alloys of two metals, the mixing energy missed the measured or fitted one by 17 meV per atom on average, and by 48 in Cu–Au."}, "notes": ["Neither end member was found to have moments, and the cell was calculated without spin.", "The distances are means over each shared site's 9 nearest atoms.", "The formation energy is relative to double hcp La, fcc Pt and fcc Rh."], "structure": {"cell": {"a": 3.995, "b": 11.343, "c": 4.247}, "sites": [["La", "4c", 0, 0.1373, 0.25], [{"Rh": 0.733, "Pt": 0.267}, "4c", 0, 0.4095, 0.25]], "relaxed_in": "r²SCAN", "starting_structure": "one between the relaxed LaRh and LaPt, both begun in the structure of LaRh, which is a calculated one from the Materials Project"}, "values": {"mixing_energy_meV_per_atom": -10.1, "interaction_parameter_eV_per_shared_site": -0.103, "formation_energy_eV_per_atom": -0.913, "density_g_per_cm3": 9.2, "volume_Å3_per_atom": 24.05, "volume_above_vegards_law_percent": -0.1, "mean_nearest_neighbour_distances_Å": {"La–Rh": 3.06, "La–Pt": 3.1, "Rh–Rh": 2.96, "Rh–Pt": 2.94, "Pt–Pt": 2.94}}, "ground_state": {"method": "r²SCAN", "program": "dft", "energy_above_hull_meV_per_atom": 22}, "notes_on_the_results": {"notes": ["Among measured and predicted phases the hull is of LaRh (P6_3/mmc) and LaPt (Cmcm), and lies 32 meV per atom below the end members in this structure, from which the mixing energy is taken.", "The mixing energy takes the end members on the cell's own k-points, and would be −10.1 meV per atom with them on their usual meshes. In our tests on small cells of metals, the k-points left errors of up to 4 meV per atom in the mixing energy.", "The structure is the supercell's average, in LaRh's symmetry, and the atoms lie up to 0.13 Å from its sites. A learned potential took the relaxation's first steps, and DFT finished it."]}, "run_times": {"this_property": ["r²SCAN single point, 4 runs (4 atoms): from 5 s (324 k-points, light settings) to 10 s (324 k-points, spin-polarised, light settings) on 4 vCPUs (AMD EPYC), summing to 32 s.", "r²SCAN relaxation (4 atoms, 400 k-points, 7 steps): 17 s on 4 vCPUs (AMD EPYC).", "r²SCAN relaxation (4 atoms, 2,304 k-points, 6 steps): 17 s on 16 vCPUs (AMD EPYC).", "r²SCAN single point with band energies (4 atoms, 480 k-points, bands at 358 k-points): 16 s on 4 vCPUs (AMD EPYC).", "The learned potential PET-MAD, first guess at the structure, which DFT may not use (4 atoms): 11 s on 4 vCPUs (AMD EPYC).", "r²SCAN single point, 12 runs: from 7 s (4 atoms, 384 k-points, light settings) to 47 s (4 atoms, 1,200 k-points) on 4 vCPUs, summing to 3.5 min.", "r²SCAN single point, 3 runs: from 12 s (8 atoms, 192 k-points, spin-polarised, light settings) to 6.3 min (60 atoms, 80 k-points) on 16 vCPUs (AMD EPYC), summing to 6.8 min.", "r²SCAN relaxation, 3 runs (4 atoms, 5 steps): from 11 s (144 k-points) to 15 s (420 k-points) on 4 vCPUs (AMD EPYC), summing to 38 s.", "r²SCAN relaxation, 2 runs: 19 s (4 atoms, 2,112 k-points, 6 steps) and 5.1 min (60 atoms, 36 k-points, 5 steps) on 16 vCPUs (AMD EPYC).", "r²SCAN single point with band energies (4 atoms, 480 k-points, bands at 358 k-points): 17 s on 4 vCPUs (AMD EPYC).", "The learned potential PET-MAD, relaxations of the shaken end members, with the choice of their supercell (60 atoms): 58 s on 4 vCPUs (AMD EPYC).", "icet and the learned potential PET-MAD, search for a special quasirandom structure, and its relaxation to start DFT from (60 atoms): 62 s on 4 vCPUs (AMD EPYC).", "Together these used 3.8 vCPU-hours.", "Its runs, timed or not, include those on its pure end members."]}}